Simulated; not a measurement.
{"formula": "C10H17NO5S", "space_group": "C2", "property": "relaxed structure and formation energy", "method": {"name": "r²SCAN+rVV10", "program": "dft", "known_error": "On molecular and organic crystals with hydrogen in our tests, none with a Hubbard U, it put 14 formation energies 0.1 eV per atom below their measured enthalpies, and made volumes 5% too small, on average. Its competing phases and elements may have used any of our builds. Put on one zero, their energies agreed within 0.13 meV per atom in nine of ten, but about one magnetic run in fifty ended in another state."}, "notes": ["The hull is built from a list of measured and predicted phases of these elements, in the same method. Most of those were relaxed by a learned potential and then loosely by DFT, which in a few left the potential's cell as it was.", "The formation energy leaves out zero-point energy, which matters with so much hydrogen, and in our tests those of compounds rich in N–H bonds lay 0.06 to 0.19 eV per atom below their measured enthalpies.", "The cohesive energy is relative to free atoms, and not to free molecules.", "An organic compound can lie far above the hull and still keep, since its bonds change only over high barriers.", "The groups are judged by their atoms' distances, and leave out bonds to metals.", "A label such as C1 counts that element's sites, in the structure's order.", "The formation energy is relative to graphite, H₂ molecules, O₂ molecules, N₂ molecules and orthorhombic S₈.", "Our list of phases has no other structure of this formula, so none was compared.", "In a crystal of molecules, the gap in r²SCAN+rVV10 was typically 35 to 45% narrower than by G₀W₀ in our tests."], "structure": {"cell": {"a": 30.282, "b": 6.952, "c": 5.485, "beta": 93.91}, "sites": [["C", "4c", 0.039, 0, 0.2641], ["C", "4c", 0.1179, 0.8834, 0.267], ["C", "4c", 0.1313, 0.0707, 0.1412], ["C", "4c", 0.1432, 0.7069, 0.1929], ["C", "4c", 0.1806, 0.1026, 0.1826], ["C", "4c", 0.1981, 0.1891, 0.3972], ["C", "4c", 0.2093, 0.0347, 0.0142], ["C", "4c", 0.2279, 0.6289, 0.7206], ["C", "4c", 0.2437, 0.2024, 0.4448], ["C", "4c", 0.2452, 0.5464, 0.9373], ["H", "4c", -0.0027, 0.3987, 0.7286], ["H", "4c", 0.0055, 0.9418, 0.2494], ["H", "4c", 0.0417, 0.1212, 0.141], ["H", "4c", 0.0475, 0.0433, 0.4521], ["H", "4c", 0.0612, 0.7179, 0.2747], ["H", "4c", 0.0669, 0.8224, 0.0108], ["H", "4c", 0.1136, 0.1808, 0.8228], ["H", "4c", 0.1141, 0.1912, 0.2234], ["H", "4c", 0.1208, 0.9039, 0.4653], ["H", "4c", 0.1309, 0.5779, 0.2792], ["H", "4c", 0.14, 0.6866, -0.0047], ["H", "4c", 0.1781, 0.7225, 0.2495], ["H", "4c", 0.1761, 0.2462, 0.528], ["H", "4c", 0.1957, 0.9702, 0.8459], ["H", "4c", 0.1923, 0.6351, 0.6809], ["H", "4c", 0.2235, 0.4878, 0.0679], ["H", "4c", 0.2434, 0.7705, 0.3877], ["O", "4c", 0.0285, 0.3555, 0.7749], ["O", "4c", 0.0506, 0.471, 0.3791], ["O", "4c", 0.0531, 0.6889, 0.7206], ["O", "4c", 0.1048, 0.4185, 0.7203], ["O", "4c", 0.1166, 0.0514, 0.8912], ["N", "4c", 0.0698, 0.8466, 0.1971], ["S", "4c", 0.0613, 0.492, 0.6455]], "relaxed_in": "r²SCAN+rVV10", "before_relaxation": {"source": "a measured one from the Crystallography Open Database", "space_group": "C2", "cell": {"a": 30.997, "b": 6.986, "c": 5.617, "beta": 93.35}, "sites": [["C", "4c", 0.041, 0, 0.2644], ["C", "4c", 0.1189, 0.8874, 0.2653], ["C", "4c", 0.1322, 0.0728, 0.1424], ["C", "4c", 0.1437, 0.7105, 0.1978], ["C", "4c", 0.1804, 0.1048, 0.1821], ["C", "4c", 0.1974, 0.1874, 0.3924], ["C", "4c", 0.2088, 0.0395, 0.0176], ["C", "4c", 0.2304, 0.6305, 0.7232], ["C", "4c", 0.2415, 0.2001, 0.439], ["C", "4c", 0.2469, 0.5506, 0.9359], ["H", "4c", 0.0025, 0.4008, 0.7358], ["H", "4c", 0.012, 0.9517, 0.2441], ["H", "4c", 0.0439, 0.1102, 0.1646], ["H", "4c", 0.047, 0.0353, 0.4281], ["H", "4c", 0.0643, 0.7388, 0.2648], ["H", "4c", 0.069, 0.8335, 0.0379], ["H", "4c", 0.1147, 0.1474, 0.834], ["H", "4c", 0.1169, 0.1809, 0.2096], ["H", "4c", 0.1223, 0.9051, 0.4385], ["H", "4c", 0.1318, 0.6, 0.2714], ["H", "4c", 0.1416, 0.6952, 0.0277], ["H", "4c", 0.1735, 0.7243, 0.2517], ["H", "4c", 0.1776, 0.2314, 0.515], ["H", "4c", 0.1974, 0.9964, 0.868], ["H", "4c", 0.2007, 0.6372, 0.6898], ["H", "4c", 0.228, 0.5204, 0.058], ["H", "4c", 0.2484, 0.7594, 0.427], ["O", "4c", 0.0272, 0.3644, 0.7722], ["O", "4c", 0.0502, 0.483, 0.3922], ["O", "4c", 0.054, 0.6909, 0.7305], ["O", "4c", 0.1019, 0.4167, 0.7223], ["O", "4c", 0.1185, 0.052, 0.8975], ["N", "4c", 0.0718, 0.8496, 0.197], ["S", "4c", 0.0604, 0.4971, 0.6511]]}}, "values": {"formation_energy_eV_per_atom": -0.419, "energy_above_hull_meV_per_atom": 143, "cohesive_energy_eV_per_atom": 4.5, "band_gap_eV": 4.45, "gap_is_direct": true, "least_direct_gap_eV": 4.45, "density_g_per_cm3": 1.52, "volume_Å3_per_atom": 8.47, "magnetic_order": "none", "covalent_groups_of_non_metals_per_formula_unit": {"C10H16NO": 1, "HSO4": 1}, "dimensions_of_bonding": 0, "is_polar": true, "nearest_neighbours_Å": {"H–O": 0.98, "H–N": 1.03, "C–H": 1.08, "C–C": 1.39, "O–S": 1.45}, "neighbours": {"C1": "3 H at 1.09 Å and 1 N at 1.48 Å", "C2": "1 H at 1.09 Å, 1 N at 1.50 Å and 2 C at 1.52 and 1.54 Å", "C3": "1 H at 1.10 Å, 1 O at 1.42 Å and 2 C at 1.51 and 1.54 Å", "C4": "3 H at 1.09 Å and 1 C at 1.52 Å", "C5": "3 C (2 at 1.39 and 1 at 1.51 Å)", "C6, C7, C8, C9 and C10": "1 H at 1.08 to 1.09 Å and 2 C at 1.39 Å (C–C–C 120 to 121°)", "H1": "1 O at 1.01 Å, facing 1 O at 1.61 Å (O–H···O 173°)", "H2, H3, H4, H8, H9, H10, H11, H12, H13, H14, H15, H16 and H17": "1 C at 1.08 to 1.10 Å", "H5 and H6": "1 N at 1.03 Å, facing 1 O at 1.84 to 1.87 Å (N–H···O 157 to 171°)", "H7": "1 O at 0.98 Å, facing 1 O at 1.76 Å (O–H···O 175°)", "O1": "1 H at 1.01 Å and 1 S at 1.58 Å", "O2, O3 and O4": "1 S at 1.45 to 1.48 Å", "O5": "1 H at 0.98 Å and 1 C at 1.42 Å", "N": "2 H at 1.03 Å (105° apart) and 2 C at 1.48 and 1.50 Å (C–N–C 116°)", "S": "4 O at 1.45 to 1.58 Å"}, "lowest_mixture_of_other_formulas": [{"formula": "H2O", "space_group": "R-3", "share_of_atoms": 0.441, "formation_energy_eV_per_atom": -1.067, "structure_is_from": "the Materials Project"}, {"formula": "C", "share_of_atoms": 0.272}, {"formula": "(NH4)2S", "space_group": "Fm-3m", "share_of_atoms": 0.121, "formation_energy_eV_per_atom": -0.377, "structure_is_from": "OQMD"}, {"formula": "CH4", "space_group": "I-43m", "share_of_atoms": 0.11, "formation_energy_eV_per_atom": -0.258, "structure_is_from": "the Materials Project"}, {"formula": "(NH4)2S5", "space_group": "P2_1/c", "share_of_atoms": 0.055, "formation_energy_eV_per_atom": -0.3, "structure_is_from": "the Materials Project"}], "energy_above_that_mixture_meV_per_atom": 143}, "measured": ["Measured at 150 K: a = 30.997 Å, b = 6.986 Å, c = 5.617 Å and β = 93.35° (Acta Crystallographica B, 2006; COD 2100475). The relaxed volume is 5.1% smaller. In the measured cell, the relaxed fractional coordinates put every atom but H within 0.10 Å of its measured place, and every H within 0.28 Å. A measured place of H is often rough, above all where it was found with X-rays, which hardly see H and put it too near the atom that it is bonded to."], "notes_on_the_results": {"notes": ["DFT reaches this structure both by itself and after a learned potential has taken the relaxation's first steps. No distortion of lower symmetry was looked for, except any that an order of spins or orbitals brings, so the crystal may be unstable against one.", "Its volume ends 5% smaller than in the measured structure from which it began. The calculation leaves out thermal and zero-point expansion.", "The strongest bonds, judged by their lengths, form separate C₁₀H₁₆ON and HSO₄ groups, and the shortest contact between those is H–O at 1.61 Å. That joins two of one kind of part, and not parts of different kinds. Between atoms other than H it is O–O at 2.61 Å.", "No moments survive from a start with parallel spins.", "The band gap is direct, at a point near k = (0.68, 0, 0.43). The valence bands are as high at the zone-boundary point k = (1, 0, −0.5), to within 0.01 eV. Here k is in the reciprocal axes of the conventional cell."]}, "run_times": {"relaxation_and_ground_state": ["The learned potential PET-MAD, first guess at the structure, which DFT may not use (68 atoms): 42 s on 4 vCPUs (Intel Xeon).", "r²SCAN+rVV10 single point, 2 runs (68 atoms, 20 k-points, spin-polarised): 19 to 33 s each on 16 vCPUs (Intel Xeon).", "r²SCAN+rVV10 relaxation, 3 runs (68 atoms): from 35 s (12 k-points, 12 steps) to 83 s (20 k-points, 14 steps) on 16 vCPUs (Intel Xeon), summing to 3.0 min.", "r²SCAN+rVV10 single point with band energies, 3 runs (68 atoms, 25 k-points): from 35 s (bands at 20 k-points) to 54 s (bands at 43 k-points) on 16 vCPUs, summing to 2.1 min.", "Together these used 99 vCPU-minutes."]}}